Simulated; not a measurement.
{"formula": "La5Ni2Ga", "space_group": "I4/mcm", "property": "relaxed structure and formation energy", "method": {"name": "r²SCAN", "program": "dft", "known_error": "On alloys and other crystals with few anions or none in our tests, it missed measured formation enthalpies by 0.05 eV per atom and volumes by 1.5% on average. Its competing phases and elements may have used any of our builds. Put on one zero, their energies agreed within 0.13 meV per atom in nine of ten, but about one magnetic run in fifty ended in another state."}, "notes": ["A learned potential took the relaxation's first steps, and DFT finished it. No distortion of lower symmetry was looked for, except any that an order of spins or orbitals brings, so the crystal may be unstable against one.", "The hull is built from a list of measured and predicted phases of these elements, in the same method. Most of those were relaxed by a learned potential and then loosely by DFT, which in a few left the potential's cell as it was.", "In our tests the cohesive energies of 22 transition metals missed by 0.4 eV per atom on average, and a compound carries its elements' errors in proportion.", "The states at the Fermi level are averaged over about 0.1 eV.", "A label such as La1 counts that element's sites, in the structure's order.", "The formation energy is relative to double hcp La, ferromagnetic fcc Ni and α-Ga.", "Our list of phases has no other structure of this formula, so none was compared."], "values": {"formation_energy_eV_per_atom": -0.317, "energy_above_hull_meV_per_atom": 19, "cohesive_energy_eV_per_atom": 4.29, "band_gap_eV": 0.0, "states_at_fermi_level_per_eV_per_atom": 0.68, "unenhanced_sommerfeld_coefficient_mJ_per_K2_per_mol_of_atoms": 1.59, "density_g_per_cm3": 6.81, "volume_Å3_per_atom": 26.85, "magnetic_order": "none", "dimensions_of_bonding": 3, "is_polar": false, "nearest_neighbours_Å": {"Ni–Ni": 2.74, "La–Ni": 2.95, "La–Ga": 3.35}, "neighbours": {"La1": "4 Ni at 3.18 Å, 2 Ga at 3.36 Å and 8 La at 3.55 Å", "La2": "3 Ni (2 at 2.95 and 1 at 3.11 Å), 2 Ga at 3.35 Å and 7 La at 3.55 to 3.91 Å", "Ni": "1 Ni at 2.74 Å and 8 La (4 at 2.95, 2 at 3.11 and 2 at 3.18 Å)", "Ga": "10 La (8 at 3.35 and 2 at 3.36 Å)"}, "lowest_mixture_of_other_formulas": [{"formula": "La12Ni6Ga", "space_group": "Im-3", "share_of_atoms": 0.766, "formation_energy_eV_per_atom": -0.27, "structure_is_from": "Alexandria"}, {"formula": "La5Ga3", "space_group": "P4/ncc", "share_of_atoms": 0.194, "formation_energy_eV_per_atom": -0.557, "structure_is_from": "the Materials Project"}, {"formula": "La5Ni2Ga3", "space_group": "Cmcm", "share_of_atoms": 0.04, "formation_energy_eV_per_atom": -0.533, "structure_is_by_analogy": true}], "energy_above_that_mixture_meV_per_atom": 19}, "structure": {"cell": {"a": 8.001, "c": 13.423}, "sites": [["La", "4c", 0, 0, 0], ["La", "16l", 0.1605, 0.6605, 0.1403], ["Ni", "8h", 0.3789, 0.8789, 0], ["Ga", "4a", 0, 0, 0.25]], "relaxed_in": "r²SCAN", "before_relaxation": {"source": "a calculated one from the Alexandria database", "space_group": "I4/mcm", "cell": {"a": 7.999, "c": 13.47}, "sites": [["La", "4c", 0, 0, 0], ["La", "16l", 0.1612, 0.6612, 0.1411], ["Ni", "8h", 0.378, 0.878, 0], ["Ga", "4a", 0, 0, 0.25]]}}, "notes_on_the_results": {"notes": ["The relaxed crystal is itself among the listed phases, one from Alexandria.", "No lower state came from starting with parallel spins. The relaxation ended with a net 0.42 μB in its cell of 16 atoms, which counts as only a trace, so the final run had no spin."]}, "run_times": {"relaxation_and_ground_state": ["The learned potential PET-OMat, first guess at the structure, which DFT may not use (16 atoms): 9 s on 4 vCPUs (AMD EPYC).", "r²SCAN single point, 5 runs (16 atoms): from 16 s (75 k-points, light settings) to 41 s (75 k-points, spin-polarised, light settings) on 4 vCPUs (AMD EPYC), summing to 2.7 min.", "r²SCAN relaxation (16 atoms, 5×5×5 k-mesh, spin-polarised, 5 steps): 54 s on 16 vCPUs (AMD EPYC).", "r²SCAN single point with band energies (16 atoms, 5×5×5 k-mesh, bands at 59 k-points): 20 s on 16 vCPUs (AMD EPYC).", "Together these used 31 vCPU-minutes."]}}